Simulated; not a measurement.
{"material": "amorphous Si₅₃Al₄₇ oxide", "family": "silicate glasses and oxynitrides", "design": {"base": "Si", "second": "Al", "second_percent": 47, "third": null, "third_percent": 0, "fourth": null, "fourth_percent": 0, "nitrogen": 0}, "nominal_atomic_percent": {"Al": 17.0, "O": 63.83, "Si": 19.17}, "method": "One cell of this glass, which learned potentials quenched from the melt and DFT then relaxed. One cell's values scatter about the glass's. Springs kept the hot anions from pairing. So fast a quench leaves more disorder than a real glass has, and the composition may really crystallise or unmix. VASP then calculated the cells in r²SCAN+rVV10 at one k-point, without spin. A cell counts as relaxed if no force is over 0.15 eV/Å. A learned potential proposes how the ions follow a strain or a field, and directions in which it slides are pinned. That can leave one cell's modulus a fifth too high. The moduli are Voigt's averages, an upper bound. Neighbours are counted within 1.32 times the cation's usual distance to its three nearest anions, and their means are over the cations. The mean bond length averages each kind of bond's median. The formation energy is from the elements' crystals and molecules, whose runs had their own cutoff and k-meshes, with no correction. The electrons' responses are plain r²SCAN's. The spectrum is of independent electrons on a finer mesh, with the empty bands raised by HSE06's shift. Tauc's line is fitted where α is 30,000 to 200,000 per cm, and no gap is given where it ends well below the cells' lowest transitions. The index is at 633 nm, from ε∞ in a finite field, with that spectrum's dispersion.", "check_against_measurements": {"summary": "Against measurements on dense films and bulk glasses of oxides and oxynitrides, this method's mean error, and its root-mean-square error in a change, were: density 1% low and 5% (45 cases); Young's modulus 18% low and 21% (29 cases); index 1% high and 3% (34 cases); dielectric constant κ 3% low and 37% (76 cases); Tauc gap 13% low and 23% (31 cases, and 1 with no value). Over amorphous materials of all sorts, they were 1% high and 2% for 50 bond lengths, and 1% high and 13% for 53 coordination numbers. No formation energy or thermal conductivity was compared.", "properties": {"density": {"bar": "met", "least_change_taken_as_resolved": "12%"}, "Young's modulus": {"bar": "missed, with an error in a change of 21% (23% among films), against a bar of 11% and 64% for predicting no change", "least_change_taken_as_resolved": "26%"}, "refractive index": {"bar": "missed, with an error in a change of 4.1% among films, against a bar of 3.5% and 19% for predicting no change", "least_change_taken_as_resolved": "7%"}, "dielectric constant κ": {"bar": "missed, with an error in a change of 37% (45% among films), against a bar of 15% and 90% for predicting no change", "least_change_taken_as_resolved": "45%"}, "Tauc gap": {"bar": "missed, with an error in a change of 23%, against a bar of 9% and 39% for predicting no change", "least_change_taken_as_resolved": "26%"}, "mean bond length": {"bar": "missed, with an error in a change of 2.7% among films, against a bar of 2% and 22% for predicting no change", "least_change_taken_as_resolved": "4%"}, "mean coordination number": {"bar": "missed, with an error in a change of 13% (15% among films), against a bar of 10% and 69% for predicting no change", "least_change_taken_as_resolved": "17%"}}}, "atoms_in_the_cell": {"Al": 18, "O": 65, "Si": 19}, "density_g_per_cm3": 2.371, "youngs_modulus_gpa": 73.131, "mean_coordination": 4.054, "mean_bond_length_angstrom": 1.684, "formation_energy_ev_per_atom": -3.014, "static_dielectric_constant": 4.834, "refractive_index": 1.512, "tauc_gap_ev": 6.152, "bulk_modulus_gpa": 43.201, "shear_modulus_gpa": 30.024, "electronic_dielectric_constant": 2.258, "hse06_gap_between_levels_at_gamma_ev": 5.567, "failures": [], "structure_from_the_learned_potential": {"cubic_cell_side_angstrom": 11.316, "positions_angstrom": {"Al": [[9.493, 8.568, 5.981], [5.487, 8.987, 6.431], [10.114, 3.749, 6.538], [9.719, 3.365, 2.282], [1.358, 4.013, 7.447], [3.127, 3.735, 2.375], [7.434, 4.335, 4.194], [7.864, 8.227, 8.439], [0.099, 8.33, 11.243], [3.943, 10.838, 8.574], [7.617, 6.852, 1.836], [5.963, 1.589, 5.375], [1.589, 7.702, 5.948], [3.723, 1.718, 0.664], [1.042, 0.024, 7.833], [7.757, 1.585, 0.104], [1.965, 11.088, 10.802], [5.048, 5.91, 5.923]], "O": [[11.101, 2.421, 1.978], [9.591, 2.086, 9.488], [6.936, 0.544, 6.225], [2.723, 7.064, 10.206], [3.618, 10.922, 4.29], [9.506, 4.681, 10.065], [4.653, 6.17, 4.255], [2.033, 4.09, 3.626], [5.208, 9.979, 2.264], [1.597, 7.797, 7.756], [9.168, 7.109, 2.573], [3.369, 0.09, 0.415], [6.762, 1.684, 1.563], [0.168, 7.482, 9.557], [0.22, 9.939, 8.493], [7.715, 8.975, 9.941], [2.319, 0.122, 9.069], [2.254, 2.757, 1.106], [1.76, 6.13, 5.369], [6.826, 5.359, 2.878], [0.283, 3.291, 10.775], [5.829, 0.624, 3.796], [9.31, 5.221, 6.441], [0.704, 0.783, 0.088], [1.719, 5.317, 8.516], [4.506, 2.55, 10.749], [4.488, 2.076, 5.992], [9.567, 8.327, 7.856], [5.809, 7.301, 2.134], [8.34, 7.399, 5.505], [4.189, 10.231, 6.853], [4.238, 5.009, 1.945], [7.513, 6.613, 7.919], [11.153, 1.195, 7.661], [0.431, 4.035, 5.773], [5.076, 7.39, 6.755], [1.75, 9.262, 11.085], [10.045, 4.975, 1.409], [4.331, 2.309, 2.341], [9.078, 2.405, 6.822], [9.901, 9.142, 0.107], [11.262, 5.704, 3.539], [6.981, 2.2, 10.035], [8.704, 0.049, 8.072], [8.968, 10.176, 5.718], [8.978, 3.695, 3.785], [2.549, 2.812, 7.544], [0.202, 7.174, 1.237], [11.238, 8.318, 6.213], [8.661, 3.154, 0.765], [6.35, 2.894, 4.078], [11.032, 3.794, 8.151], [1.8, 11.132, 6.3], [7.29, 8.774, 1.061], [4.066, 4.652, 6.518], [3.859, 9.305, 9.365], [8.212, 11.206, 0.133], [5.168, 0.6, 9.002], [5.181, 3.123, 8.294], [2.645, 8.809, 5.252], [5.79, 9.437, 4.771], [4.435, 8.438, 0.364], [7.789, 5.872, 0.392], [7.012, 9.438, 7.333], [6.84, 5.216, 5.672]], "Si": [[5.64, 8.75, 1.355], [1.063, 4.986, 4.515], [8.012, 6.135, 6.47], [5.463, 2.101, 9.527], [2.978, 10.314, 5.662], [0.709, 2.266, 0.671], [9.603, 1.389, 7.98], [4.072, 3.165, 7.111], [1.651, 6.771, 9.049], [8.373, 9.632, 11.234], [10.554, 6.369, 2.232], [5.078, 10.448, 3.793], [5.225, 5.879, 2.836], [7.917, 10.762, 6.787], [5.861, 1.946, 2.788], [10.47, 3.435, 9.638], [8.856, 4.721, 0.209], [3.245, 8.557, 10.599], [11.226, 8.477, 8.011]]}}, "structure_relaxed_by_dft": {"cubic_cell_side_angstrom": 11.298, "positions_angstrom": {"Al": [[9.477, 8.55, 5.97], [5.48, 8.966, 6.424], [10.09, 3.738, 6.517], [9.708, 3.363, 2.283], [1.352, 4.0, 7.425], [3.127, 3.728, 2.363], [7.423, 4.334, 4.202], [7.843, 8.21, 8.433], [0.102, 8.32, 11.223], [3.95, 10.816, 8.553], [7.608, 6.847, 1.848], [5.949, 1.591, 5.373], [1.585, 7.683, 5.943], [3.723, 1.721, 0.658], [1.043, 0.029, 7.821], [7.753, 1.596, 0.108], [1.969, 11.073, 10.777], [5.022, 5.896, 5.922]], "O": [[11.091, 2.43, 1.963], [9.586, 2.089, 9.492], [6.919, 0.544, 6.221], [2.726, 7.045, 10.189], [3.608, 10.9, 4.272], [9.492, 4.689, 10.049], [4.64, 6.165, 4.255], [2.047, 4.075, 3.626], [5.207, 9.975, 2.254], [1.597, 7.786, 7.747], [9.16, 7.109, 2.576], [3.371, 0.088, 0.415], [6.752, 1.681, 1.561], [0.168, 7.465, 9.547], [0.224, 9.929, 8.488], [7.682, 8.98, 9.922], [2.329, 0.117, 9.047], [2.263, 2.761, 1.092], [1.748, 6.103, 5.384], [6.82, 5.356, 2.886], [0.304, 3.311, 10.748], [5.818, 0.626, 3.794], [9.292, 5.215, 6.415], [0.712, 0.793, 0.064], [1.713, 5.302, 8.494], [4.503, 2.542, 10.716], [4.459, 2.05, 5.978], [9.545, 8.314, 7.849], [5.805, 7.299, 2.145], [8.306, 7.391, 5.503], [4.182, 10.21, 6.835], [4.238, 5.003, 1.937], [7.5, 6.592, 7.925], [11.13, 1.193, 7.651], [0.426, 4.007, 5.755], [5.051, 7.374, 6.756], [1.747, 9.249, 11.055], [10.023, 4.973, 1.407], [4.326, 2.311, 2.333], [9.046, 2.404, 6.825], [9.883, 9.117, 0.091], [11.253, 5.687, 3.529], [6.984, 2.212, 10.016], [8.681, 0.05, 8.078], [8.966, 10.165, 5.726], [8.966, 3.692, 3.788], [2.537, 2.79, 7.562], [0.218, 7.167, 1.233], [11.218, 8.297, 6.202], [8.65, 3.151, 0.763], [6.341, 2.894, 4.081], [11.006, 3.8, 8.126], [1.786, 11.104, 6.284], [7.281, 8.764, 1.054], [4.033, 4.63, 6.495], [3.873, 9.287, 9.35], [8.209, 11.203, 0.138], [5.177, 0.598, 8.971], [5.188, 3.118, 8.26], [2.637, 8.784, 5.23], [5.783, 9.421, 4.766], [4.416, 8.41, 0.381], [7.767, 5.875, 0.4], [6.999, 9.419, 7.32], [6.81, 5.205, 5.677]], "Si": [[5.635, 8.738, 1.351], [1.064, 4.965, 4.508], [7.987, 6.123, 6.469], [5.471, 2.1, 9.498], [2.969, 10.291, 5.646], [0.718, 2.275, 0.659], [9.581, 1.389, 7.984], [4.052, 3.146, 7.099], [1.649, 6.752, 9.036], [8.358, 9.626, 11.214], [10.544, 6.364, 2.227], [5.074, 10.432, 3.786], [5.218, 5.877, 2.837], [7.902, 10.748, 6.785], [5.853, 1.948, 2.787], [10.46, 3.447, 9.622], [8.831, 4.722, 0.208], [3.245, 8.538, 10.58], [11.205, 8.466, 8.003]]}}, "run_times": ["melt and quench on the learned potential PET-MAD-S 1.6, 6 runs (97 to 102 atoms): 3,425 to 6,563 s each on 4 vCPUs (AMD EPYC, Intel Xeon).", "r²SCAN+rVV10 relaxation in VASP, 6 runs (97 to 102 atoms): 187 to 408 s each on 16 vCPUs (AMD EPYC, Intel Xeon).", "r²SCAN response to a field in VASP, 4 runs (97 to 102 atoms): 554 to 1,628 s each on 16 vCPUs (AMD EPYC, Intel Xeon).", "r²SCAN+rVV10 force constants in VASP, 4 runs (97 to 102 atoms): 451 to 645 s each on 16 vCPUs (AMD EPYC, Intel Xeon).", "r²SCAN+rVV10 elastic constants in VASP, 6 runs (97 to 102 atoms): 602 to 938 s each on 16 vCPUs (AMD EPYC, Intel Xeon).", "HSE06 levels in VASP, 4 runs (97 to 102 atoms): 114 to 128 s each on 16 vCPUs (AMD EPYC, Intel Xeon).", "r²SCAN optical spectrum in VASP, 4 runs (97 to 102 atoms): 346 to 693 s each on 16 vCPUs (AMD EPYC, Intel Xeon).", "r²SCAN response to a field in VASP (again, by damped steps, as the Born charges had missed their sum rule), 3 runs (97 to 102 atoms): 1,626 to 2,547 s each on 16 vCPUs (AMD EPYC)."]}